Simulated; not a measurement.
{"defect": "Mg in place of Al", "place": "2.5 Å from the electrode's outer plane at interface 1", "stack": "amorphous Al₂O₃ between Mo(110) electrodes with 6.2 more O per nm²", "series": ["Mg in place of the oxide's cation, in a stack of amorphous Al₂O₃ between Mo(110) electrodes with 6.2 more O per nm², by its depth", "Impurities in place of the oxide's cation at interface 1, in a stack of amorphous Al₂O₃ between Mo(110) electrodes with 6.2 more O per nm², by the element", "Mg in place of the oxide's cation at the interface, for amorphous Al₂O₃ between electrodes, by the electrode"], "model": "The clean cell has 259 atoms and an area of 112 Å², with sides of 10.3 and 10.9 Å. It repeats the electrode and the oxide with no vacuum, so it's a shorted capacitor with two interfaces, whose outer planes of metal are 19.3 Å apart. The electrode is 5 atomic planes of bcc Mo(110). It has r²SCAN's lattice. The oxide has 7 O atoms beyond its formula for each interface. So thin a glass lies partly in layers along the electrodes. The learned potential PET-MAD melted the oxide and cooled it over 19 ps to its bulk's density, with springs that kept the electrode whole and the layers from mixing. r²SCAN took one of 3 such stacks, in which less space charge was frozen than in the lowest, tried 14 local disturbances on it (none of the last round lowered it by over 0.06 eV), and relaxed its atoms and period. It is one model, and a real interface has many structures. A barrier comes from a straight line through the oxide's inner potentials, extended towards the metal, though in a glass they can bend. ", "method": "Plane-wave PAW DFT, with waves that fade out about a cutoff of 510 eV and end at 561, a shifted 2×2×1 k-mesh and 0.2 eV of Gaussian smearing, extrapolated to none. The meta-GGA r²SCAN relaxed all the atoms. The screened hybrid HSE06, the meta-GGA LAK and the GGA PBEsol are single points on its structures. Each functional's last run had a search for lower electronic states, and a free spin unless a note says otherwise. A hybrid gives the oxide the widest gap of these, and is the least suited to the metal. The learned potential PET-MAD relaxed 13 starts at this site. r²SCAN relaxed 2 of the resulting forms. Before r²SCAN's lowest form was chosen, another learned potential relaxed 64 distortions of the best so far, and r²SCAN relaxed 2 of the new forms that it gave. The lattice is the clean stack's. Every formation energy includes r²SCAN's step to a 4×4×1 mesh, which is −0.01 eV. The oxide's band edges are its bulk's in the same functional, lined up by the potential at its inner atoms. A glass's lie in the tails of its bands. The cell is neutral, so any charge on the defect comes from the electrodes, whose Fermi level sets it. Every value is for this cell's 8.9 × 10¹³ defects per cm², with no correction to a lone defect. Inside the oxide that density favours smaller charges, lowers a positive defect's levels and raises a negative one's. No value has vibrations or temperature.", "known_errors": "Against 10 measured barriers for electrons, in stacks with stoichiometric interfaces, HSE06 was 1.34 eV off on average (42% of their size), mostly too low. That failed our check, as it did no better between like cases than predicting no change. Against 8 measured barriers for electrons, in stacks with oxidised interfaces, HSE06 was 0.80 eV off on average (25% of their size), mostly too low. That failed our check, as it did no better between like cases than predicting no change. A defect's shift of the barrier had the measured sign in 9 of 9 cases in HSE06, as a median over sites, though 7 of those medians were under 0.1 eV. No formation energy or size of a shift was checked. Where this model's barriers differ from a real gate's, a defect inside the oxide can take another charge there, and its energy differs by about its charge times that. In r²SCAN, doubling the cell's area (at one k-point) lowered the formation energies of charged defects inside the oxide by 0.07 to 0.21 eV in HfO₂ (four cases, averaging 3.5% of their mean size) and by 0.4 to 0.5 eV in SiO₂ (three, 23%). It moved two in amorphous Al₂O₃ by −0.1 and +0.7 eV, the second of which had rebuilt the small cell's glass, and two at an interface by up to 0.06 eV. A harder search, from other random starts, agreed within 0.02 eV in 22 of 23 sampled cases, and lowered one O vacancy in a glass by 1.4 eV (23%). Both used only PET-MAD. Further starts from another learned potential lowered 5 of 50 cases by over 0.1 eV, by a median of 0.4 eV (19%) and up to 4.8, and the method says whether this case had those. No search annealed, so a lower form can still be missed, above all in a glass.", "conventions": "A formation energy exchanges atoms with hcp Mg and fcc Al. A solid element has its r²SCAN structure and no spin, and a hybrid's energy for a metal is a doubtful zero. Edges and peaks count from the Fermi level, and the near atoms' places from the defect, with z rising through the oxide from interface 1 to 2. The barrier runs from the Fermi level to the oxide's conduction edge. The bands' shift fades towards a far electrode because the two are shorted. The barrier's shift follows that of the bands back to the nearer interface, and a positive one raises the electrode's effective work function. A peak is one in the density of Kohn–Sham states on the oxide's atoms near the defect, between −5 and +2.8 eV, and isn't a charge transition level. An orbital of both spins that lay wholly on those atoms would count as two states.", "the_site_in_the_clean_stack_in_r²SCAN": [{"atom": "Al113", "bonds_angstrom": ["O 1.80", "O 1.83", "O 1.84", "O 1.88", "O 2.05"], "bader_charge": 2.56}], "formation_energy_eV": {"HSE06": 0.5, "LAK": 0.4, "r²SCAN": 0.44, "PBEsol": 0.39}, "electron_barrier_of_the_clean_interface_eV": {"HSE06": 1.79, "LAK": 1.5, "r²SCAN": 1.46, "PBEsol": 1.01}, "shift_of_that_barrier_eV": {"HSE06": 0.34, "LAK": 0.33, "r²SCAN": 0.33, "PBEsol": 0.3}, "agreement_of_the_functionals": {"formation_energy": "the same sign in all, with a spread of 0.11 eV, or 25% of its mean size", "shift_of_the_barrier": "the same sign in all, with a spread of 0.04 eV, or 12% of its mean size"}, "relaxed_structure": {"r²SCAN": {"bonds_angstrom": {"Mg260": {"O214": 1.93, "O97": 1.96, "O227": 1.98, "O251": 2.05, "O150": 2.33}}, "broken_bonds_angstrom": {"O147–Al217": 2.56}, "largest_move_of_a_host_atom_angstrom": {"within 5 Å": 0.3, "beyond": 0.14}, "near_atoms_angstrom": {"Mg260": [0.0, 0.0, 0.0], "O214": [0.66, -1.18, 1.38], "O97": [0.23, 1.81, 0.73], "O227": [-1.74, -0.48, 0.81], "O251": [1.63, 0.0, -1.24], "O150": [-0.57, -1.82, -1.33], "Al222": [-1.0, -1.72, 1.97], "Mo67": [0.8, 1.28, -2.61], "Al225": [-3.02, 0.59, 0.47], "Al226": [2.22, -0.84, 2.05], "Mo70": [1.12, -1.57, -2.53], "O168": [2.82, 0.7, 1.37], "Mo71": [-1.71, -0.75, -2.62], "Al142": [1.81, 2.25, 1.48], "O247": [-3.07, 0.76, -1.33], "Al217": [-0.48, 3.35, 1.25], "Mo80": [-1.75, 2.02, -2.5]}}}, "other_minima_without_the_electronic_search": {"r²SCAN": [{"eV_higher": 0.57, "bonded_to": "five O"}, {"eV_higher": 0.67, "bonded_to": "four O"}]}, "electrons": {"HSE06": {"oxide_edges_nearest_the_defect_in_the_clean_stack_eV": {"valence": -3.65, "conduction": 1.79}, "those_edges_as_the_layer_of_defects_shifts_them_eV": {"valence": -3.44, "conduction": 2.0}, "peaks_that_it_adds_in_that_gap": "none found", "bader_electrons_gained_by_the_electrode": -0.39, "bader_charges": {"Mg260": 1.74, "O214": -1.7, "O97": -1.71, "O227": -1.69, "O251": -1.26, "O150": -1.21}, "their_changes_from_the_clean_stack": {"O214": 0.01, "O97": 0.02, "O227": 0.01, "O251": 0.11, "O150": 0.1}, "spin_on_the_near_atoms_muB": 0.0, "shift_of_the_oxide's_bands_eV_by_distance_from_that_interface": {"4 Å": 0.22, "7 Å": 0.22, "10 Å": 0.15, "13 Å": 0.1, "16 Å": 0.04}}, "LAK": {"oxide_edges_nearest_the_defect_in_the_clean_stack_eV": {"valence": -2.98, "conduction": 1.5}, "those_edges_as_the_layer_of_defects_shifts_them_eV": {"valence": -2.77, "conduction": 1.71}, "peaks_that_it_adds_in_that_gap": "none found", "bader_electrons_gained_by_the_electrode": -0.41, "bader_charges": {"Mg260": 1.74, "O214": -1.71, "O97": -1.72, "O227": -1.7, "O251": -1.27, "O150": -1.22}, "their_changes_from_the_clean_stack": {"O214": 0.01, "O97": 0.02, "O227": 0.01, "O251": 0.11, "O150": 0.1}, "spin_on_the_near_atoms_muB": 0.0, "shift_of_the_oxide's_bands_eV_by_distance_from_that_interface": {"4 Å": 0.22, "7 Å": 0.21, "10 Å": 0.14, "13 Å": 0.1, "16 Å": 0.04}}, "r²SCAN": {"oxide_edges_nearest_the_defect_in_the_clean_stack_eV": {"valence": -2.92, "conduction": 1.46}, "those_edges_as_the_layer_of_defects_shifts_them_eV": {"valence": -2.71, "conduction": 1.66}, "peaks_that_it_adds_in_that_gap": "none found", "bader_electrons_gained_by_the_electrode": -0.38, "bader_charges": {"Mg260": 1.75, "O214": -1.7, "O97": -1.72, "O227": -1.7, "O251": -1.25, "O150": -1.19}, "their_changes_from_the_clean_stack": {"O214": 0.01, "O97": 0.02, "O227": 0.02, "O251": 0.11, "O150": 0.1}, "spin_on_the_near_atoms_muB": 0.0, "shift_of_the_oxide's_bands_eV_by_distance_from_that_interface": {"4 Å": 0.21, "7 Å": 0.21, "10 Å": 0.14, "13 Å": 0.1, "16 Å": 0.04}}, "PBEsol": {"oxide_edges_nearest_the_defect_in_the_clean_stack_eV": {"valence": -2.6, "conduction": 1.01}, "those_edges_as_the_layer_of_defects_shifts_them_eV": {"valence": -2.42, "conduction": 1.2}, "peaks_that_it_adds_in_that_gap": "none found", "bader_electrons_gained_by_the_electrode": -0.34, "bader_charges": {"Mg260": 1.71, "O214": -1.66, "O97": -1.68, "O227": -1.66, "O251": -1.19, "O150": -1.14}, "their_changes_from_the_clean_stack": {"O214": 0.02, "O97": 0.02, "O227": 0.02, "O251": 0.11, "O150": 0.1}, "spin_on_the_near_atoms_muB": 0.0, "shift_of_the_oxide's_bands_eV_by_distance_from_that_interface": {"4 Å": 0.19, "7 Å": 0.19, "10 Å": 0.13, "13 Å": 0.09, "16 Å": 0.03}}}, "run_times": ["search of the defect's forms with the learned potential PET-MAD (259 atoms): 357 s on 16 vCPUs (AMD EPYC).", "relaxation with r²SCAN, 5 runs (259 atoms): 69 to 371 s each on 16 vCPUs (AMD EPYC, Intel Xeon).", "single point with r²SCAN, 4 runs (259 atoms): 315 to 1,275 s each on 16 vCPUs (AMD EPYC, Intel Xeon).", "relaxations with a learned potential, and not DFT (259 atoms): 10 s on one shared H100.", "single point with HSE06, 2 runs (259 atoms): 155 to 178 s each on one H200.", "single point with LAK, 2 runs (259 atoms): 894 to 1,394 s each on 16 vCPUs (AMD EPYC).", "single point with PBEsol, 2 runs (259 atoms): 379 to 695 s each on 16 vCPUs (AMD EPYC, Intel Xeon)."]}